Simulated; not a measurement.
{"formula": "ZrTiN2", "space_group": "P4/mmm", "property": "a calculation that gave no result", "of": {"calculation": "a search for hops in a learned potential", "settings": {"ion": "N", "by": "interstitial"}}, "method": {"name": "a search for hops in a learned potential, for the crystal as relaxed in r²SCAN", "program": "UPET 0.3.1, and the DFT code"}, "caution": "The crystal's structure or ground state is in some doubt; see the notes after the results.", "structure": {"cell": {"a": 3.141, "c": 4.427}, "sites": [["Zr", "1a", 0, 0, 0], ["Ti", "1d", 0.5, 0.5, 0.5], ["N", "1b", 0, 0, 0.5], ["N", "1c", 0.5, 0.5, 0]], "relaxed_in": "r²SCAN", "starting_structure": "an ordered model of a disordered alloy, made by putting other elements into a structure from the Materials Project or the Crystallography Open Database and relaxing it with the learned potential PET-OMat"}, "ground_state": {"method": "r²SCAN", "program": "dft", "energy_above_hull_meV_per_atom": 87, "magnetic_order": "none"}, "notes_on_the_results": {"notes": ["No barrier is given for interstitial N, since the search in the learned potential failed to reach the saddle of a hop that may decide the barrier, and a second search, in PET-OMat, gave no sound path either. So DFT had no sound path to calculate. The search ran in the learned potential PET-MAD, in a supercell of 64 atoms that repeats every 8.9 Å, with the crystal's lattice held. The interstitial and its saddles were then relaxed again in a cell of 320 atoms (16.6 Å), whose energies are given. The interstitial is at (0.00, 0.22, 0.50), with 2 Ti at 2.00 Å and 1 N at 1.40 Å. Energies are counted from the interstitial's lowest form. The lowest hops are one of 0.70 Å along a, with its saddle at 0.94 eV; one in which 2 atoms move together, by 3.22 and 3.22 Å, at 0.94 eV; another in which 2 atoms move together, by 3.22 and 3.22 Å, at 0.94 eV; one in which 2 atoms move together, by 2.85 and 2.85 Å, at 3.02 eV in the smaller cell; one of 4.48 Å in the ac plane, at 3.14 eV. A saddle that is given only for the smaller cell couldn't be followed into the larger. Of 40 candidate hops, 5 were followed to a saddle. As the potential relaxes them, without DFT, the hops that it followed to a saddle cross the crystal in the ab plane at 0.94 eV, which is at best an upper limit. That figure doesn't count as a value. Halfway along, and roughly relaxed by the potential in the smaller cell, one hop whose saddle wasn't reached lies at 2.35 eV. The search broke down there, so that is no result. Its band had its highest image at 15.79 eV when given up, which is no result either. The search was then repeated with PET-OMat as the potential. As the potential relaxes them, without DFT, the hops that it followed to a saddle cross the crystal in the ab plane at 1.16 eV, which is at best an upper limit. That figure doesn't count as a value. Halfway along, and roughly relaxed by the potential in the smaller cell, one hop whose saddle wasn't reached lies at 0.47 eV. The search broke down there, so that is no result. Its band had its highest image at 15.93 eV when given up, which is no result either. Every barrier, place, length and energy here, but the perfect crystal's, comes from structures that the learned potential relaxed and DFT didn't. Fixed settings of the search for hops, unless a run says otherwise: BFGS relaxes the defect's forms to 0.015 eV/Å or for 150 steps, whichever comes first. A band starts with 5 to 9 images between its ends, and has springs of 1 eV/Å² and the improved tangent. FIRE moves it to 0.3 eV/Å or for 25 steps, and then, with its top image climbing and looser limits for the others, to 0.04 eV/Å or for 80 steps. A band that passes a resting place is split there. A top image that hasn't settled is then moved on its own, by BFGS. A hop is given up if its ends relax to other places, if over 0.12 eV/Å is left on its top image, or if an atom jumps over 2.2 Å between images. In a larger cell BFGS relaxes each form and saddle to 0.01 eV/Å or for 110 steps, with a saddle kept from moving along its band. Any band still running 120 minutes into the search is stopped, and so is any relaxation at 180 minutes. Within one search, any second potential only recalculates the energies, with no atom moved, and its figures aren't given here.", "In hindsight, the atoms don't move in step in the hops whose moves are 3.22 and 3.22 Å; and 2.85 and 2.85 Å, though they're said to move together. At the top of each path, at least one of them has under a third of the fastest one's pace, for the length of its move.", "The remaining notes are on the crystal's structure and ground state.", "Another structure of this formula, one from the Materials Project in space group R-3m, lies 27 meV per atom below the crystal."]}, "run_times": {"this_calculation": ["The learned potential PET-MAD, relaxations and nudged elastic bands for an interstitial's hops (65 atoms, at least 5 paths, minima and saddles relaxed again with 321 atoms): 71 min on 16 vCPUs (Intel Xeon).", "The learned potential PET-OMat, relaxations and nudged elastic bands for an interstitial's hops (65 atoms, at least 3 paths, minima and saddles relaxed again with 321 atoms): 60 min on 16 vCPUs (AMD EPYC).", "Together these used 35 vCPU-hours."]}}